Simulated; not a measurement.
{"formula": "Ag3MnBr2Cl6", "space_group": "P-1", "property": "electric field gradients and quadrupole couplings", "method": {"name": "r²SCAN+U+rVV10 (U = 1.7 eV on Mn)", "program": "dft", "known_error": "In our tests on 74 crystals, none a known magnet or with a U, 83 quadrupole couplings lay typically 10% from the measured ones, but small ones can be far off, and in four salts with nearly degenerate d orbitals Fe's Mössbauer splittings were mostly 1.6 to 3 times too large."}, "notes": ["The gradients are for atoms at rest. Vzz is the tensor's principal value of largest size. A coupling is the size of eQVzz/h, for the isotope's tabulated quadrupole moment Q (Stone, IAEA, INDC(NDS)-0833, 2021). A site's number counts its element's sites in the structure's order.", "The gradients are those of the magnetic state, whose order, uneven filling of the orbitals or slight distortion can give a site a gradient or an asymmetry that the structure's symmetry forbids. Where it makes a site's atoms differ, the largest is given. An NQR line leaves out the hyperfine field of that order, which would split it.", "The remaining notes are on the crystal's structure and ground state.", "r²SCAN+U+rVV10 can choose the wrong magnetic order, or give one to a crystal that really has none."], "caution": "The crystal's structure or ground state is in some doubt; see the notes after the results.", "structure": {"cell": {"a": 5.781, "b": 7.463, "c": 7.519, "alpha": 61.15, "beta": 88.18, "gamma": 88.11}, "sites": [["Ag", "1a", 0, 0, 0], ["Ag", "1b", 0, 0, 0.5], ["Ag", "1e", 0.5, 0.5, 0], ["Mn", "1g", 0, 0.5, 0.5], ["Br", "2i", 0.2852, 0.1508, 0.1837], ["Cl", "2i", 0.2232, 0.6641, 0.6287], ["Cl", "2i", 0.2407, 0.6684, 0.146], ["Cl", "2i", 0.2483, 0.2247, 0.6456]], "relaxed_in": "r²SCAN+U+rVV10 (U = 1.7 eV on Mn)", "starting_structure": "a calculated one from the Alexandria database"}, "values": {"sites": {"Ag1": {"Vzz_1e21_V_per_m2": -3.79, "asymmetry": 0.54}, "Ag2": {"Vzz_1e21_V_per_m2": 5.64, "asymmetry": 0.72}, "Ag3": {"Vzz_1e21_V_per_m2": -3.16, "asymmetry": 0.78}, "Mn": {"Vzz_1e21_V_per_m2": -1.05, "asymmetry": 0.54, "isotope": "55Mn", "quadrupole_coupling_size_MHz": 8.37, "highest_NQR_line_MHz": 2.39}, "Br": {"Vzz_1e21_V_per_m2": 36.8, "asymmetry": 0.78, "isotope": "79Br", "quadrupole_coupling_size_MHz": 274, "highest_NQR_line_MHz": 150}, "Cl1": {"Vzz_1e21_V_per_m2": -14.6, "asymmetry": 0.62, "Vzz_axis": "at 87° to its shortest bond (to Mn)", "isotope": "35Cl", "quadrupole_coupling_size_MHz": 28.9, "highest_NQR_line_MHz": 15.4}, "Cl2": {"Vzz_1e21_V_per_m2": 17.6, "asymmetry": 0.76, "Vzz_axis": "towards a neighbouring Ag", "isotope": "35Cl", "quadrupole_coupling_size_MHz": 34.8, "highest_NQR_line_MHz": 19.0}, "Cl3": {"Vzz_1e21_V_per_m2": 13.1, "asymmetry": 0.33, "Vzz_axis": "towards a neighbouring Mn", "isotope": "35Cl", "quadrupole_coupling_size_MHz": 25.9, "highest_NQR_line_MHz": 13.2}}}, "ground_state": {"method": "r²SCAN+U+rVV10", "program": "dft", "energy_above_hull_meV_per_atom": 42, "magnetic_order": "ferromagnetic", "kind_of_order_is_decided_in_this_method": false}, "notes_on_the_results": {"notes": ["By Löwdin's projections, Cl1's p orbital along the axis of Vzz holds 1.96 electrons, and the two across it 1.75 each on average; Cl2's p orbital along the axis of Vzz holds 1.67 electrons, and the two across it 1.93 each on average; Cl3's p orbital along the axis of Vzz holds 1.68 electrons, and the two across it 1.90 each on average. These counts move charge from anions to cations, so they compare only between sites with like neighbours, and to about 0.03 electron. In our tests such counts followed large changes of a gradient, but not always those of about 10%.", "At Ag1, Ag2, Ag3, Mn and Br, a coarser mesh of k-points may change the gradient by up to a quarter, or by 0.04 × 10²¹ V/m² where it is small.", "The remaining notes are on the crystal's structure and ground state.", "The magnetic order is undecided, since an order that lay near or below parallel spins in rougher runs has no final run on this structure.", "The electrons with a U may settle in several states, and this is the lowest that a search found in this cell.", "The crystal comes out as a metal with its U, which suits insulators: a U favours moments, and an order of charges or orbitals that would open a gap can be missed.", "r²SCAN+U+rVV10 can leave a compound of trivalent Mn without a gap, and in another magnetic order, where the real one is an insulating antiferromagnet.", "The search for its ground state included starts in which octahedra of Mn had been given a Jahn–Teller distortion, and the lowest state came from those. Other distortions weren't searched for, so the crystal may be unstable against one.", "Its competing phases had fewer starts in their searches, so one with Mn may have a lower state too, which would raise the energy above the hull."]}, "run_times": {"this_property": ["r²SCAN+U+rVV10 single point with electric field gradients (24 atoms, 384 k-points, spin-polarised): 5.3 min on 32 vCPUs (Intel Xeon).", "r²SCAN+U+rVV10 single point with electric field gradients (24 atoms, 210 k-points, spin-polarised): 6.9 min on 16 vCPUs (Intel Xeon).", "r²SCAN+U+rVV10 single point (24 atoms, 210 k-points, spin-polarised): 9.1 min on 16 vCPUs (Intel Xeon).", "Together these used 7.1 vCPU-hours."]}}